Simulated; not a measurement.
{"formula": "La3Pd2Sn7", "space_group": "Cmmm", "property": "Mössbauer parameters", "of": {"nucleus": "119Sn"}, "method": {"name": "r²SCAN", "program": "dft", "known_error": "In our tests its isomer shifts missed 27 measured ones by 0.12 mm/s on average, and its splittings were typically a quarter off, and too large for tin(II)."}, "notes": ["The parameters are for atoms at rest. Velocities are for the γ ray of 23.87 keV. The splitting has the sign of eQVzz, for the excited level's tabulated quadrupole moment Q of −132 mb (Stone, IAEA, INDC(NDS)-0833, 2021). A site's number counts its element's sites in the structure's order.", "The isomer shift is against CaSnO₃ or SnO₂, from the density at the nucleus by a straight line that is fitted to the measured shifts of 27 sites. How well it ranks similar crystals hasn't been tested.", "Spin–orbit coupling is left out, which can move the gradients at and beside Sn. In our tests it moved some heavy elements' by next to nothing, and Bi's in Bi₂Se₃ by over half."], "values": {"sites": {"Sn1": {"isomer_shift_mm_per_s": 2.49, "quadrupole_splitting_mm_per_s": -1.63, "Vzz_1e21_V_per_m2": 19.7, "asymmetry": 0.05, "Vzz_axis": "along b"}, "Sn2": {"isomer_shift_mm_per_s": 1.85, "quadrupole_splitting_mm_per_s": -1.04, "Vzz_1e21_V_per_m2": 12.3, "asymmetry": 0.37, "Vzz_axis": "along a"}, "Sn3": {"isomer_shift_mm_per_s": 2.11, "quadrupole_splitting_mm_per_s": -1.54, "Vzz_1e21_V_per_m2": 18.4, "asymmetry": 0.23, "Vzz_axis": "along c"}, "Sn4": {"isomer_shift_mm_per_s": 2.12, "quadrupole_splitting_mm_per_s": -1.5, "Vzz_1e21_V_per_m2": 17.7, "asymmetry": 0.38, "Vzz_axis": "along a"}}, "mean_isomer_shift_mm_per_s": 2.09}, "structure": {"cell": {"a": 4.698, "b": 28.42, "c": 4.694}, "sites": [["La", "2a", 0, 0, 0], ["La", "4j", 0, 0.3171, 0.5], ["Pd", "4i", 0, 0.1298, 0], ["Sn", "2c", 0.5, 0, 0.5], ["Sn", "4i", 0, 0.2214, 0], ["Sn", "4i", 0, 0.4136, 0], ["Sn", "4j", 0, 0.086, 0.5]], "relaxed_in": "r²SCAN", "starting_structure": "a calculated one from the Alexandria database"}, "ground_state": {"method": "r²SCAN", "program": "dft", "energy_above_hull_meV_per_atom": 10, "magnetic_order": "none"}, "notes_on_the_results": {"notes": ["By Löwdin's projections, Sn1's valence shell holds 1.51 s and 2.45 p electrons, of which the p orbital along the axis of Vzz holds 0.69 electrons, and the two across it 0.88 each on average; Sn3's valence shell holds 1.44 s and 2.68 p electrons, of which the p orbital along the axis of Vzz holds 0.77 electrons, and the two across it 0.95 each on average; Sn4's valence shell holds 1.45 s and 2.67 p electrons, of which the p orbital along the axis of Vzz holds 0.78 electrons, and the two across it 0.95 each on average. These counts move charge from anions to cations, so they compare only between sites with like neighbours, and to about 0.03 electron. In our tests an imbalance of under 0.2 electron followed the gradient poorly. In a few test crystals an s electron was worth about +3.6 mm/s of shift, and a p electron −0.4."]}, "run_times": {"this_property": ["r²SCAN single point with electric field gradients, 2 runs (12 atoms): 15 s (288 k-points) and 23 s (630 k-points) on 16 vCPUs (AMD EPYC).", "r²SCAN single point (12 atoms, 288 k-points): 22 s on 16 vCPUs (AMD EPYC).", "Together these used 16 vCPU-minutes."]}}